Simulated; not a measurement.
{"material": "amorphous SiO₂/largely crystalline HfO₂ with an oxide layer of 75% Ra and 25% Ta", "family": "dipole layers between amorphous silica and largely crystalline hafnia", "design": {"dopant": "Ra", "codopant": "Ta", "share": 25}, "added_cations_1e14_per_cm2": {"Ra": 5.44, "Ta": 1.81}, "method": "Learned potentials made this structure. NEP89 quenched the two films, and PET-MAD relaxed them, and then, with every mass set to 25 u, melted the middle of the stack at 5000 K, held it at 3200 K for 4.5 ps, cooled it to 1400 K in 9 ps and then to 100 K, and relaxed it. r²SCAN at 500 eV (PAW, Γ point, dipole correction) then relaxed it for up to 12 steps, towards 0.12 eV/Å. Atoms tagged 0 stayed where the potentials put them, and those tagged 2 moved as one body. The undoped stacks' and crystalline oxides' values were calculated beforehand in the DFT code, with the same PAW files. A threshold shift is the vacuum step of a blank, which is the same stack with a layer of HfO₂, less this stack's.", "check_against_measurements": "This method missed its check: for six elements, differences between mean shifts were 0.32 V off, where 0.25 was allowed and predicting no change gives 0.44. That supports a large change's direction, and not its size. The other quantities are unchecked. No measured shift was compared for Ra.", "limits": "There is no silicon channel, gate metal or fixed charge, and the layer was put at the interface by hand. The potentials have no explicit long-range electrostatics. PET-MAD's energies favour large dipoles more than r²SCAN's do, so it probably exaggerates differences between layers. The slab's free faces can set its gap. The melt's height is fixed by an assumed volume for each oxide, which the added thickness mostly repeats.", "note": "This is one small glass. Its step scatters from glass to glass by 0.6 to 1.2 V, depending on the layer, so only the mean of many is a prediction. A state's shares are as the DFT code divides it among the atoms, and another division would give other shares.", "zero_of_the_shifts": "The blank only adds HfO₂ to HfO₂, which should shift nothing, yet its vacuum step lies 0.26 ± 0.05 V from that of the stack with no layer, for an unknown cause. So the zero of these shifts is unsure by about that much, and those from the blank were mostly more negative than the measured ones.", "threshold_shift_of_all_cells_V": {"mean": -0.951, "standard_error": 0.089, "cells": 128, "mean_from_the_stack_with_no_layer": -0.686}, "r2SCAN": {"vacuum_step_hafnia_less_silica_eV": -1.565, "slab_gap_eV": 3.66, "highest_filled_state_shares": {"O": 0.94, "Si": 0.0, "Hf": 0.0, "Ra": 0.04, "Ta": 0.02}, "lowest_empty_state_shares": {"O": 0.45, "Si": 0.0, "Hf": 0.46, "Ra": 0.09, "Ta": 0.0}, "threshold_shift_V": 0.021, "largest_force_left_eV_per_angstrom": 0.116, "dopants": {"Ra": {"effective_coordination_number": 5.86, "oxygen_bond_angstrom": 2.819, "share_of_its_oxygens_on_Si": 0.54, "share_of_its_oxygens_on_Hf": 0.35}, "Ta": {"effective_coordination_number": 4.59, "oxygen_bond_angstrom": 1.921, "share_of_its_oxygens_on_Si": 0.22, "share_of_its_oxygens_on_Hf": 0.22}}, "Si_O_Si_bridges": 43, "oxygens_on_one_Si": 10, "O_O_bonds": 0}, "structure_from_the_learned_potentials": {"cell_angstrom": [10.5, 10.5, 30.0], "elements": "O Si Si Si O O O Si O O O O O O O Si O O Si Si O O Si O O Si O O Si O Si O Si O Si O O O Si O O O O O Si Si O O O Si O O O O Si O O Si O O O O O Si O Si O Si Si Si O O O O O Hf O Hf O O Hf Hf Hf Hf Hf O O O Hf O O O O Hf O Hf O O O O O O O O O O O O O Hf O Hf Hf O Hf Hf O O O O Hf Hf O O O Hf O O Hf O Hf Hf Hf O O O Hf O O O O Hf O O O Ra Ra Ra Ta Ra O Ta Ra O O O O O O O O O Ra", "tags": "1110101001101010110001001000111010000111111011110110101010000101001110101111211111112121212222212212122212221221222111112111222111222211221221211111111111111111111", "positions_angstrom": [[3.652, 7.608, 11.8], [5.512, 9.554, 9.905], [3.566, 7.287, 10.197], [6.634, 8.382, 7.485], [6.446, 4.458, 16.316], [3.826, 2.789, 8.8], [8.147, 6.98, 11.587], [9.465, 2.589, 8.253], [0.504, 2.255, 7.789], [9.824, 8.108, 13.371], [2.025, 7.286, 9.694], [0.215, 10.23, 7.746], [5.5, 9.426, 11.532], [9.564, 5.928, 6.065], [5.345, 0.655, 9.634], [0.152, 10.073, 6.111], [1.456, 1.947, 12.49], [5.451, 3.27, 10.646], [8.408, 1.641, 5.816], [4.251, 2.934, 7.26], [5.741, 6.997, 7.487], [4.024, 9.143, 13.899], [5.97, 5.375, 7.408], [7.142, 5.053, 6.344], [6.233, 5.354, 11.622], [5.689, 0.572, 6.078], [8.088, 7.968, 6.942], [10.138, 7.206, 8.376], [9.028, 2.239, 11.354], [1.14, 4.625, 12.926], [5.58, 4.849, 10.243], [8.391, 1.663, 7.451], [1.922, 2.078, 10.979], [6.766, 9.087, 8.927], [2.854, 0.858, 6.124], [1.548, 0.157, 5.452], [4.211, 0.313, 5.408], [1.309, 0.918, 9.985], [0.405, 7.129, 9.802], [7.694, 5.554, 13.824], [4.288, 5.829, 9.948], [8.156, 9.509, 11.796], [9.5, 3.706, 11.804], [4.683, 4.481, 6.961], [9.133, 8.208, 11.931], [4.789, 8.461, 12.68], [6.001, 7.477, 13.182], [9.248, 2.168, 9.78], [3.076, 2.492, 6.199], [6.689, 5.699, 17.264], [0.124, 5.752, 10.601], [6.43, 4.784, 8.844], [10.311, 8.309, 10.773], [9.149, 4.119, 7.856], [7.06, 6.354, 12.616], [2.651, 0.53, 7.734], [4.292, 8.548, 9.448], [9.586, 7.378, 6.842], [9.504, 0.503, 5.417], [8.792, 3.213, 5.417], [6.974, 1.133, 5.227], [3.492, 1.717, 11.106], [6.045, 9.573, 6.572], [4.615, 2.041, 10.006], [5.433, 1.809, 7.115], [8.686, 4.574, 6.362], [9.651, 0.996, 12.243], [8.124, 0.395, 12.612], [0.451, 4.448, 11.485], [1.196, 0.878, 8.368], [7.56, 0.387, 14.08], [10.424, 8.464, 5.945], [8.432, 2.712, 21.06], [3.414, 2.757, 19.119], [1.494, 3.058, 20.982], [8.552, 6.736, 19.401], [10.228, 1.354, 22.958], [3.383, 4.036, 20.669], [4.938, 7.999, 21.096], [5.29, 6.604, 17.353], [5.03, 1.359, 19.511], [10.065, 4.018, 20.659], [10.245, 9.381, 20.612], [6.752, 9.349, 20.638], [6.728, 5.133, 24.346], [10.493, 5.557, 19.418], [4.979, 9.085, 24.711], [5.008, 2.714, 21.114], [4.979, 7.717, 23.24], [2.953, 5.539, 19.381], [3.223, 3.882, 22.76], [6.728, 6.6, 22.952], [10.231, 3.882, 22.763], [10.227, 5.131, 24.349], [3.226, 1.353, 22.955], [8.479, 1.393, 19.192], [4.975, 3.835, 24.711], [1.48, 9.081, 24.712], [8.397, 5.253, 20.808], [10.227, 6.601, 22.956], [10.311, 0.237, 19.098], [1.48, 3.834, 24.723], [1.477, 1.024, 24.773], [8.478, 1.028, 24.772], [5.003, 0.006, 20.958], [8.474, 6.279, 24.77], [6.735, 3.88, 22.763], [4.979, 1.026, 24.765], [5.056, 5.244, 20.8], [4.978, 2.466, 23.239], [6.735, 9.13, 22.757], [1.435, 1.509, 19.388], [1.477, 7.716, 23.237], [1.476, 6.278, 24.77], [8.478, 7.718, 23.238], [1.441, 6.952, 18.982], [6.607, 0.124, 18.902], [6.733, 5.324, 18.912], [10.136, 2.729, 19.172], [1.482, 7.999, 20.953], [10.228, 10.378, 24.343], [3.211, 9.383, 20.643], [1.531, 0.084, 20.896], [6.755, 7.876, 19.258], [3.229, 6.602, 22.956], [6.73, 10.381, 24.342], [10.23, 9.13, 22.756], [1.381, 1.587, 17.4], [6.748, 4.029, 20.605], [8.53, 7.984, 21.088], [1.477, 2.469, 23.247], [8.48, 2.47, 23.244], [3.227, 10.378, 24.342], [8.483, 3.836, 24.721], [8.442, 0.003, 20.729], [10.088, 8.065, 19.019], [3.227, 5.13, 24.347], [6.731, 1.352, 22.952], [1.912, 1.296, 14.99], [4.979, 6.278, 24.773], [8.481, 9.084, 24.713], [4.948, 6.78, 19.435], [3.227, 9.13, 22.755], [3.352, 8.082, 19.04], [6.683, 2.632, 19.125], [3.659, 4.273, 16.816], [7.806, 9.376, 16.146], [6.454, 3.203, 13.996], [10.49, 1.329, 16.115], [1.406, 9.833, 13.058], [1.565, 7.145, 17.083], [1.848, 3.042, 14.17], [10.119, 5.922, 15.092], [3.678, 3.318, 14.192], [1.54, 4.246, 15.58], [10.17, 2.59, 14.804], [1.4, 3.534, 10.491], [7.498, 1.744, 11.777], [8.115, 6.538, 17.241], [3.306, 0.258, 19.009], [10.44, 10.039, 15.599], [8.803, 1.267, 17.124], [2.834, 9.415, 16.523]]}, "structure_after_r2SCAN": {"cell_angstrom": [10.5, 10.5, 30.0], "elements": "O Si Si Si O O O Si O O O O O O O Si O O Si Si O O Si O O Si O O Si O Si O Si O Si O O O Si O O O O O Si Si O O O Si O O O O Si O O Si O O O O O Si O Si O Si Si Si O O O O O Hf O Hf O O Hf Hf Hf Hf Hf O O O Hf O O O O Hf O Hf O O O O O O O O O O O O O Hf O Hf Hf O Hf Hf O O O O Hf Hf O O O Hf O O Hf O Hf Hf Hf O O O Hf O O O O Hf O O O Ra Ra Ra Ta Ra O Ta Ra O O O O O O O O O Ra", "tags": "1110101001101010110001001000111010000111111011110110101010000101001110101111211111112121212222212212122212221221222111112111222111222211221221211111111111111111111", "positions_angstrom": [[3.638, 7.649, 11.782], [5.52, 9.564, 9.896], [3.558, 7.31, 10.183], [6.634, 8.382, 7.485], [6.881, 4.658, 16.404], [3.826, 2.789, 8.8], [8.157, 7.049, 11.591], [9.465, 2.589, 8.253], [0.504, 2.255, 7.789], [9.775, 8.223, 13.429], [2.023, 7.321, 9.665], [0.215, 10.23, 7.746], [5.528, 9.424, 11.513], [9.564, 5.928, 6.065], [5.381, 0.666, 9.614], [0.152, 10.073, 6.111], [1.511, 2.031, 12.48], [5.424, 3.282, 10.645], [8.408, 1.641, 5.816], [4.251, 2.934, 7.26], [5.741, 6.997, 7.487], [4.078, 9.197, 13.858], [5.97, 5.375, 7.408], [7.142, 5.053, 6.344], [6.267, 5.373, 11.565], [5.689, 0.572, 6.078], [8.088, 7.968, 6.942], [10.138, 7.206, 8.376], [9.078, 2.271, 11.369], [1.272, 4.71, 12.84], [5.565, 4.856, 10.235], [8.391, 1.663, 7.451], [1.941, 2.085, 10.96], [6.766, 9.087, 8.927], [2.854, 0.858, 6.124], [1.548, 0.157, 5.452], [4.211, 0.313, 5.408], [1.298, 0.923, 9.983], [0.405, 7.16, 9.808], [7.713, 5.533, 13.747], [4.277, 5.847, 9.937], [8.168, 9.583, 11.796], [9.592, 3.73, 11.799], [4.683, 4.481, 6.961], [9.133, 8.277, 11.964], [4.809, 8.465, 12.656], [5.976, 7.442, 13.154], [9.25, 2.194, 9.784], [3.076, 2.492, 6.199], [7.176, 5.903, 17.325], [0.148, 5.76, 10.567], [6.43, 4.784, 8.844], [10.329, 8.32, 10.809], [9.149, 4.119, 7.856], [7.065, 6.363, 12.573], [2.651, 0.53, 7.734], [4.292, 8.57, 9.433], [9.586, 7.378, 6.842], [9.504, 0.503, 5.417], [8.792, 3.213, 5.417], [6.974, 1.133, 5.227], [3.494, 1.649, 11.063], [6.045, 9.573, 6.572], [4.627, 2.036, 10.001], [5.433, 1.809, 7.115], [8.686, 4.574, 6.362], [9.711, 1.024, 12.244], [8.179, 0.452, 12.638], [0.532, 4.466, 11.435], [1.196, 0.878, 8.368], [7.667, 0.449, 14.127], [10.424, 8.464, 5.945], [9.034, 3.003, 21.114], [4.06, 3.112, 19.049], [2.086, 3.331, 20.973], [9.13, 6.997, 19.408], [10.817, 1.658, 22.97], [3.967, 4.308, 20.634], [5.516, 8.293, 21.119], [5.84, 6.889, 17.407], [5.612, 1.659, 19.502], [10.652, 4.278, 20.652], [10.826, 9.648, 20.636], [7.315, 9.638, 20.63], [7.317, 5.437, 24.358], [11.086, 5.839, 19.46], [5.568, 9.389, 24.723], [5.583, 2.987, 21.126], [5.568, 8.021, 23.253], [3.53, 5.857, 19.435], [3.813, 4.186, 22.773], [7.317, 6.904, 22.964], [10.82, 4.186, 22.776], [10.816, 5.435, 24.361], [3.815, 1.657, 22.967], [9.057, 1.635, 19.174], [5.564, 4.14, 24.723], [2.07, 9.385, 24.724], [8.981, 5.525, 20.808], [10.816, 6.905, 22.968], [10.904, 0.516, 19.171], [2.069, 4.139, 24.735], [2.066, 1.328, 24.785], [9.067, 1.332, 24.784], [5.578, 0.31, 20.968], [9.063, 6.583, 24.782], [7.324, 4.184, 22.775], [5.568, 1.33, 24.777], [5.632, 5.519, 20.834], [5.568, 2.771, 23.252], [7.324, 9.434, 22.77], [2.026, 1.768, 19.344], [2.066, 8.02, 23.25], [2.066, 6.582, 24.782], [9.068, 8.022, 23.25], [2.021, 7.239, 18.994], [7.161, 0.385, 18.92], [7.282, 5.587, 18.967], [10.684, 3.018, 19.148], [2.059, 8.292, 21.006], [10.817, 10.682, 24.356], [3.79, 9.699, 20.65], [2.119, 0.376, 20.92], [7.341, 8.136, 19.298], [3.819, 6.906, 22.968], [7.319, 10.686, 24.354], [10.819, 9.435, 22.769], [1.893, 1.746, 17.384], [7.335, 4.302, 20.623], [9.13, 8.252, 21.108], [2.066, 2.773, 23.259], [9.069, 2.775, 23.257], [3.816, 10.682, 24.354], [9.072, 4.14, 24.734], [9.01, 0.266, 20.737], [10.671, 8.343, 19.023], [3.816, 5.434, 24.359], [7.321, 1.656, 22.965], [2.24, 1.478, 14.909], [5.569, 6.582, 24.785], [9.07, 9.389, 24.726], [5.489, 7.058, 19.468], [3.816, 9.434, 22.768], [3.904, 8.396, 19.069], [7.31, 2.893, 19.176], [3.909, 4.931, 16.653], [8.44, 9.41, 16.119], [6.571, 3.2, 14.092], [10.98, 1.481, 16.082], [1.48, 9.877, 13.017], [2.241, 7.268, 17.116], [2.12, 3.214, 14.079], [10.072, 5.678, 14.951], [3.914, 3.59, 14.056], [1.757, 4.317, 15.529], [10.378, 2.674, 14.819], [1.456, 3.54, 10.429], [7.551, 1.815, 11.828], [8.625, 6.716, 17.241], [3.865, 0.581, 19.036], [10.916, 10.18, 15.598], [9.348, 1.381, 17.186], [3.317, 9.681, 16.437]]}, "run_times": ["melt and quench of 2 cells with the learned potential PET-MAD, 64 runs (163 atoms): 2,093 to 5,482 s each on 4 vCPUs (AMD EPYC, Intel Xeon).", "r²SCAN relaxation, 128 runs (163 atoms): 359 to 2,235 s each on 16 vCPUs (AMD EPYC, Intel Xeon).", "HSE06 single point, 4 runs (163 atoms): 521 to 1,198 s each on 16 vCPUs (AMD EPYC, Intel Xeon)."]}